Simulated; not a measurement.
{"formula": "SnTeSe3", "space_group": "P6_3mc", "property": "phonon spectrum", "method": {"name": "harmonic phonons by finite displacements in r²SCAN+rVV10", "program": "Our DFT code for the forces and phonopy 4.13 for the interpolation, with our own scripts for the force constants and sums", "known_error": "In our tests of r²SCAN, 11 of 136 crystals with a measured structure had an imaginary mode, and in 7 crystals whose lowest mode was at 20i to 73i cm⁻¹, VASP's lay within 9 cm⁻¹ of it."}, "notes": ["The force constants are from frozen waves at 4 distinct wavevectors, on a superlattice that is at least 8 Å across. The softest waves were calculated again with more k-points.", "The electrons are smeared by 0.15 eV, which weakens any anomaly that comes from the Fermi surface.", "The zone's boundary is listed only where a wave doubles the cell.", "In a metal an imaginary mode can depend on the functional: in our test on a compound without moments, one of about 70i cm⁻¹ in r²SCAN was a real 75 in PBEsol.", "The k-points can move a metal's low modes far: in our tests a denser mesh raised one by half in one metal, and made a large imaginary one real in another.", "The dispersion's lines are in the reciprocal axes of the conventional cell, and run from Γ up to the wave that doubles the primitive cell. A point with * is interpolated, which is least sure for the lowest branches, and can make a real mode imaginary. On a superlattice under 10 Å across, a low mode with * can be off by half or more, as one was in our test of HfVGe. A mode with * that lies below the lowest calculated one may be the interpolation's own error.", "A negative frequency is an imaginary one.", "The values leave out spin–orbit coupling."], "caution": "Some of these results are doubtful; see the notes after them.", "values": {"has_imaginary_modes": true, "most_imaginary_frequency_cm-1": -17, "most_imaginary_at": "Γ", "highest_frequency_cm-1": 211, "optical_frequencies_at_gamma_cm-1": [-17, -17, -15, -15, 20, 20, 34, 42, 56, 75, 75, 75, 75, 116, 116, 117, 117, 141, 142, 145, 145, 146, 146, 196, 203, 211, 211], "frequencies_at_zone_boundary_cm-1": {"A": [-16, -16, -16, -16, 15, 15, 15, 15, 20, 20, 51, 51, 75, 75, 75, 75, 116, 116, 116, 116, 142, 142, 145, 145, 145, 145, 201, 201, 211, 211], "M": [23, 39, 42, 44, 60, 61, 62, 62, 74, 77, 78, 80, 85, 85, 106, 106, 114, 115, 119, 120, 133, 134, 139, 139, 151, 152, 173, 178, 187, 190], "L": [32, 32, 43, 43, 61, 61, 62, 62, 75, 75, 79, 79, 85, 85, 106, 106, 114, 114, 120, 120, 134, 134, 139, 139, 151, 151, 175, 175, 189, 189]}, "dispersion_cm-1": {"(ζ, 0, 0)": {"ζ = 0": [-17, -17, -15, -15, 0, 0, 0, 20, 20, 34, 42, 56, 75, 75, 75, 75, 116, 116, 117, 117, 141, 142, 145, 145, 146, 146, 196, 203, 211, 211], "ζ = 1/24*": [-17, -16, -14, -6, 11, 13, 17, 22, 24, 34, 43, 55, 75, 76, 76, 76, 116, 116, 116, 117, 141, 142, 145, 145, 146, 146, 196, 202, 210, 211], "ζ = 1/4*": [-5, 24, 24, 27, 29, 39, 47, 48, 69, 71, 75, 76, 79, 80, 96, 97, 113, 114, 119, 120, 141, 142, 147, 148, 153, 154, 180, 182, 188, 189], "ζ = 1/2": [23, 39, 42, 44, 60, 61, 62, 62, 74, 77, 78, 80, 85, 85, 106, 106, 114, 115, 119, 120, 133, 134, 139, 139, 151, 152, 173, 178, 187, 190]}, "(ζ, ζ, 0)": {"ζ = 0": [-17, -17, -15, -15, 0, 0, 0, 20, 20, 34, 42, 56, 75, 75, 75, 75, 116, 116, 117, 117, 141, 142, 145, 145, 146, 146, 196, 203, 211, 211], "ζ = 1/12*": [-18, -9, 14, 27, 31, 33, 35, 44, 48, 50, 54, 55, 76, 77, 84, 84, 115, 115, 117, 118, 143, 143, 144, 144, 149, 149, 190, 196, 201, 201], "ζ = 1/3*": [48, 49, 57, 59, 60, 60, 70, 70, 86, 89, 89, 90, 97, 97, 107, 107, 116, 116, 118, 119, 144, 144, 147, 147, 149, 149, 153, 153, 171, 171], "ζ = 1/2": [23, 39, 42, 44, 60, 61, 62, 62, 74, 77, 78, 80, 85, 85, 106, 106, 114, 115, 119, 120, 133, 134, 139, 139, 151, 152, 173, 178, 187, 190]}, "(0, 0, ζ)": {"ζ = 0": [-17, -17, -15, -15, 0, 0, 0, 20, 20, 34, 42, 56, 75, 75, 75, 75, 116, 116, 117, 117, 141, 142, 145, 145, 146, 146, 196, 203, 211, 211], "ζ = 1/4*": [-17, -17, -16, -16, 8, 8, 10, 19, 19, 29, 47, 55, 75, 75, 75, 75, 116, 116, 116, 116, 141, 142, 145, 145, 146, 146, 198, 203, 211, 211], "ζ = 1/2": [-16, -16, -16, -16, 15, 15, 15, 15, 20, 20, 51, 51, 75, 75, 75, 75, 116, 116, 116, 116, 142, 142, 145, 145, 145, 145, 201, 201, 211, 211]}}, "density_of_states": {"bin_width_cm-1": 20, "percent_of_modes": [2, 8, 12, 13, 12, 13, 8, 17, 6, 6, 1], "percent_imaginary": 1.5}, "mean_frequency_cm-1": null, "zero_point_energy_meV_per_atom": null, "vibrational_entropy_J_per_K_mol_atoms": null, "isochoric_heat_capacity_J_per_K_mol_atoms": null}, "structure": {"cell": {"a": 4.018, "c": 19.672}, "sites": [["Sn", "2b", "1/3", "2/3", 0], ["Te", "2a", 0, 0, 0.2012], ["Se", "2a", 0, 0, 0.4247], ["Se", "2b", "1/3", "2/3", 0.2832], ["Se", "2b", "1/3", "2/3", 0.6154]], "relaxed_in": "r²SCAN+rVV10", "starting_structure": "a calculated one from the Alexandria database"}, "ground_state": {"method": "r²SCAN+rVV10", "program": "our DFT code", "energy_above_hull_meV_per_atom": 102, "magnetic_order": "none"}, "notes_on_the_results": {"notes": ["There are imaginary modes at 2 of the 4 wavevectors that were calculated. The lowest calculated mode is 17i cm⁻¹ at Γ. It has 55% of its kinetic energy on Te, 23% on Sn and 22% on Se, and moves the atoms mostly perpendicular to c. Te moves furthest. So the crystal, as calculated, would probably distort at 0 K, unless zero-point motion prevents it. Heat can make such a structure stable, which harmonic phonons can't show.", "The sums over the modes don't count as values, since they need every mode to be real. With every imaginary mode, which is 1.5% of all, taken as a real one of the same size, the sums over the zone give a mean frequency of 102 cm⁻¹, a zero-point energy of 19.0 meV per atom, and at 298 K an entropy of 46.9 and a heat capacity of 24.3 J/(K·mol of atoms). The lowest gap in the spectrum runs from 125 to 131 cm⁻¹.", "It's calculated as a metal, without LO–TO splitting, so if the real crystal has a gap, the top of each band of modes may be too low.", "The remaining notes are on the crystal's structure and ground state.", "The ground state's bands, in r²SCAN+rVV10, touch or overlap only slightly, and that functional can close a real gap."]}, "run_times": {"this_property": ["Our DFT code, r²SCAN+rVV10 single point, 62 runs: from 13 s (10 atoms, 576 k-points) to 2.1 min (20 atoms, 512 k-points) on 16 vCPUs (AMD EPYC), summing to 69 min.", "phonopy, phonon spectrum and thermal properties from given force constants (10 atoms): 1 s on 4 vCPUs (AMD EPYC).", "phonopy, phonon density of states from given force constants (10 atoms): 1 s on 4 vCPUs (AMD EPYC).", "phonopy, phonon dispersion from given force constants (10 atoms): 1 s on 4 vCPUs (AMD EPYC).", "Together these used 18 vCPU-hours."]}}